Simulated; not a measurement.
{"formula": "SrIrPtGe2", "space_group": "P4/nmm", "property": "optical response and colour of a metal", "method": {"name": "r²SCAN", "program": "our DFT code", "known_error": "In our tests on 21 metals, its reflectance near 633 nm missed the measured one by 4 percentage points in the median, but by 19 to 28 in copper, TiN and AuAl₂, and in an earlier test by 38 in VN."}, "notes": ["The spectrum is that of independent particles, without local fields or spin–orbit coupling. The free electrons' damping isn't calculated, but taken as 0.1 eV. The transitions between bands are smeared by 0.1 eV, and their lifetimes, which would smooth peaks and dips, are left out.", "A reflectance is a flat surface's at normal incidence, and the colour is that of its mirror reflection in daylight. They and ε are means over polarisations. The film is free-standing and has that mean ε, and the sunlight is AM1.5G. The sphere is far smaller than the wavelength, and a value for a range is a mean over photon energy.", "The lowest plasmon is taken as the first energy at which ε₁ rises through zero with an ε₂ under 2, or under 5 if that zero is sharp. The strongest peak of energy loss can lie far higher. Over 8 eV ε₁ often grazes zero, so the plasmon can be many eV wide, and another zero could have counted. Its energy hasn't been tested against measurement."], "values": {"unscreened_plasma_energy_of_free_electrons_eV": 4.03, "least_unscreened_plasma_energy_over_polarisations_eV": 2.67, "polarisation_of_plasmon_and_onset": "across c", "lowest_plasmon_eV": 13.79, "interband_onset_eV": null, "reflectance_percent": {"450 nm": 43, "550 nm": 58, "633 nm": 58, "650 nm": 59}, "permittivity_at_633_nm": {"ε1": -5.1, "ε2": 17}, "interband_ε2": {"0.5 eV": 31, "0.75 eV": 46, "1 eV": 31, "1.25 eV": 24, "1.5 eV": 30, "2 eV": 16, "3 eV": 8.1, "5 eV": 5.7}, "plasmonic_quality_−ε1/ε2_at_633_nm": 0.31, "colour_CIELAB": {"L*": 80, "a*": -6, "b*": 12, "C*": 14}, "sunlight_absorbed_by_an_opaque_piece_percent": 42, "daylight_through_a_10_nm_film_percent": 29, "width_of_hyperbolic_range_eV": 0.0, "absorption_of_a_small_sphere_in_water_um2_per_um3": {"400 to 700 nm": 23, "700 to 1350 nm": 5.2}, "mean_interband_ε2_from_800_to_2500_nm": 32}, "structure": {"origin_choice": 2, "cell": {"a": 4.291, "c": 10.394}, "sites": [["Sr", "2c", 0.25, 0.25, 0.251], ["Ir", "2a", 0.75, 0.25, 0], ["Pt", "2c", 0.25, 0.25, 0.6276], ["Ge", "2b", 0.75, 0.25, 0.5], ["Ge", "2c", 0.25, 0.25, 0.8768]], "relaxed_in": "r²SCAN", "starting_structure": "a guess, made by putting other elements into another crystal's structure, and relaxing or resizing it with learned potentials"}, "ground_state": {"method": "r²SCAN", "program": "our DFT code", "energy_above_hull_meV_per_atom": 0, "magnetic_order": "none"}, "repeats": [{"of": "a metal's optical spectrum", "report": ["Where the record gives no value, any figure that this repeat has for it isn't a value either.", "Optical spectrum by independent particles, in VASP with r²SCAN, on the structure that r²SCAN relaxed in our DFT code, without local fields or spin–orbit coupling. It takes from our DFT code what the highest bands add to ε₁. The free electrons' damping isn't calculated, but taken as 0.1 eV. VASP smears the transitions by 0.19 eV, against 0.1 in our DFT code, so more of the lowest ones' absorption can show at 0.5 eV. VASP's usual k-meshes left some of the spectrum's values unsettled, so they are all from a denser run.", "The free electrons' plasma energy is 3.95 eV (4.5 across c and 2.4 along c). The plasmon is given for light polarised across c, where the crystal conducts best. That polarisation's ε₁ first rises through zero at 3.33 eV, but with an ε₂ of 7.9 that is too damped to count as a plasmon. The lowest zero that is sharp, or has little loss, is the plasmon at 14.66 eV.", "The transitions between bands give a mean ε₂ of 31 at 0.5 eV, 33 at 1 eV, 17 at 2 eV, 8.1 at 3 eV and 5.7 at 5 eV. Up to 8 eV, it has peaks of 42 at 0.8 eV and 7.8 at 6.1 eV. For light polarised across c, their ε₂ is already over 1 at 0.3 eV, the lowest energy that is looked at, so no onset is given. A clear window, in which it stays under 1 just above the plasmon, is looked for only where the plasmon lies under 5 eV.", "At 633 nm (1.96 eV) the mean ε is −5.1 + 18i, so that −ε₁/ε₂ is 0.29, and a flat surface reflects 58%, as a mean over polarisations. By axis, ε is −2.4 + 17i across c and −10 + 19i along c. By axis it reflects 54% across c and 65% along c, a contrast of 11 points.", "It reflects 43% at 450 nm, 57% at 550 nm and 58% at 650 nm. In daylight that is a lightness L* of 80, with a* = −4 (red is positive and green negative) and b* = 12 (yellow is positive and blue negative), for a chroma of 12.", "An opaque piece absorbs 43% of sunlight (AM1.5G), and a free film 10 nm thick, with its ε averaged over directions, would pass 29% of daylight.", "A sphere of it in water, far smaller than the wavelength, has a cross-section for absorption, in μm² for each μm³, of 23 from 400 to 700 nm and 5.2 from 700 to 1350 nm, as means over photon energy. It has no strong, clear peak between 0.5 and 5 eV, but rises to 52 by 5 eV. The sphere's plasmon needs ε₁ near −3.5 and a small ε₂.", "From 800 to 2500 nm the transitions between bands give a mean ε₂ of 32. Within that range their ε₂ is 31 at 0.5 eV, 41 at 0.75 eV, 33 at 1 eV, 25 at 1.25 eV and 28 at 1.5 eV.", "From 6.21 eV to 7.77 eV, ε₁ is negative for one polarisation and positive for another, and that is the widest of several such stretches. But to count as hyperbolic it has to be larger in size than ε₂ in both, and no such range is 0.05 eV wide. Within that stretch it comes nearest at 6.37 eV, where ε is 1.2 + 6.8i across c and −1.4 + 8.3i along c.", "These values are from the mean of the spectra on several k-meshes, whose plasma energies are 3.9, 4.0 and 4.0 eV."]}], "notes_on_the_results": {"notes": ["The free electrons' plasma energy is 4.03 eV (4.6 across c and 2.7 along c). The plasmon is given for light polarised across c, where the crystal conducts best. That polarisation's ε₁ first rises through zero at 3.33 eV, but with an ε₂ of 7.9 that is too damped to count as a plasmon. The lowest zero that is sharp, or has little loss, is the plasmon at 13.79 eV.", "Up to 8 eV, the mean ε₂ of the transitions between bands has local peaks of 46 at 0.8 eV, 31 at 1.5 eV and 8.0 at 6.2 eV. For light polarised across c, the ε₂ of the transitions between bands is already over 1 at 0.3 eV, the lowest energy that is looked at, so no onset is given. A clear window, in which it stays under 1 just above the plasmon, is looked for only where the plasmon lies under 5 eV.", "At 633 nm, by axis, ε is −2.2 + 16i across c and −11 + 17i along c. Depending on the polarisation, it reflects 53% across c and 66% along c, a contrast of 13 points.", "Between 0.5 and 5 eV, a small sphere of it in water absorbs with its most prominent peak at 4.80 eV, where its cross-section for each volume is 55 μm² per μm³ and ε is 0.38 + 5.5i for the polarisation that absorbs most. The sphere's plasmon needs ε₁ near −3.5 and a small ε₂.", "From 6.21 eV to 7.78 eV, ε₁ is negative for one polarisation and positive for another, and that is the widest of several such stretches. But to count as hyperbolic it has to be larger in size than ε₂ in both, and no such range is 0.05 eV wide. Within that stretch it comes nearest at 6.33 eV, where ε is 1.2 + 6.9i across c and −1.6 + 8.9i along c."]}, "run_times": {"this_property": ["Our DFT code, r²SCAN single point with independent-particle optics (10 atoms, 294 k-points, 147-point k-mesh for the optics, 162 bands, k·p interpolation between the k-points): 88 s on 4 vCPUs (AMD EPYC)."]}}